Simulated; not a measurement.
{"formula": "CsNaThCl6", "space_group": "P-31c", "property": "effective masses", "method": {"name": "r²SCAN+rVV10 without spin–orbit coupling or phonons, as the bare bands' conductivity masses, averaged over each edge's carriers at 300 K", "program": "The DFT code and BoltzTraP2 26.3.1"}, "notes": ["A carrier's mass is the harmonic mean over directions.", "The distance to the next band is the least at one k-point, among the states within 0.1 eV of the edge.", "A density-of-states mass gives the effective density of states at 300 K, and can lie under the conductivity mass where a band isn't parabolic.", "Values are capped at 50 mₑ. A heavier mass is only rough, and the interpolation's noise can make it far too light.", "In reality an actinide's 5f bands are much changed by spin–orbit coupling and by correlation, which are left out, so the figures for any edge that is made of them are only a rough guide.", "Coordinates of k are in the reciprocal axes of the conventional cell.", "The remaining notes are on the crystal's structure and ground state.", "The gap of a halide in r²SCAN+rVV10 is typically 25 to 35% too narrow, by our tests."], "caution": "Some of these results are doubtful; see the notes after them.", "values": {"electron_mass_mₑ": "over 50", "electron_masses_by_direction_mₑ": {"in the ab plane": "over 50", "along c": "over 50"}, "electron_density_of_states_mass_mₑ": 35, "effective_density_of_conduction_states_at_300_K_per_cm3": 5.2e+21, "conduction_bottom_at": "M", "distance_to_the_next_conduction_band_eV": 0.0, "hole_mass_mₑ": 18, "hole_masses_by_direction_mₑ": {"in the ab plane": 18, "along c": 16}, "hole_density_of_states_mass_mₑ": 20, "effective_density_of_valence_states_at_300_K_per_cm3": 2.3e+21, "valence_top_at": "near k = (0.18, 0.18, 0.44)", "distance_to_the_next_valence_band_eV": 0.0}, "structure": {"cell": {"a": 7.15, "c": 14.808}, "sites": [["Cs", "2b", 0, 0, 0], ["Na", "2c", "1/3", "2/3", 0.25], ["Th", "2d", "2/3", "1/3", 0.25], ["Cl", "12i", 0.0088, 0.3795, 0.645]], "relaxed_in": "r²SCAN+rVV10", "starting_structure": "a calculated one from the Alexandria database"}, "ground_state": {"method": "r²SCAN+rVV10", "program": "dft", "energy_above_hull_meV_per_atom": 58, "magnetic_order": "none"}, "notes_on_the_results": {"notes": ["The conduction band comes within 0.02 eV of its bottom at a point near k = (0.18, 0.18, 0.44) too.", "Electrons, whose edge lies at M: 630 mₑ in the ab plane and 990 along c, with a harmonic mean of 720. Their band comes within 0.02 eV of that edge at a point near k = (0.18, 0.18, 0.44), where the gap counts as direct. Their density-of-states mass, with all bands and valleys, is 34.8 mₑ. Two bands meet at the edge, to within 5 meV.", "HSE06 puts the conduction bottom near k = (0.33, 0.33, 0.19), so the electrons' masses may differ from these.", "With spin–orbit coupling the conduction bottom is at Γ, so the electrons' masses may differ from these.", "The interpolation failed our checks on a uniform k-mesh of 108 points, so these masses are from one of 256, with any finer points near the band edges."], "on_the_method": {"known_error": "We have no test on bands as narrow as its electrons' and holes', whose masses depend strongly on the functional, and whose real carriers often hop as small polarons."}}, "run_times": {"this_property": ["r²SCAN+rVV10 single point with band energies, 11 runs (18 atoms, 32 k-points): from 9 s (bands at 12 k-points) to 95 s (bands at 320 k-points) on 16 vCPUs (Intel Xeon), summing to 5.9 min.", "r²SCAN+rVV10 single point with band energies, 2 runs (18 atoms, 32 k-points, bands at 1 k-point): 13 to 21 s each on 4 vCPUs (Intel Xeon).", "BoltzTraP2, band interpolation and Boltzmann transport, 2 runs (18 atoms, 30 bands): 6 s (74 irreducible k-points) and 53 s (385 irreducible k-points) on 4 vCPUs (AMD EPYC).", "Together these used 1.7 vCPU-hours."]}}